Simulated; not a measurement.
{"title": "Cl₂ breaking the Si–O back bond of (*O)₂SiF₂, on α-quartz SiO₂(0001) with 9.7 F per nm²", "sort": "cleavage of a back bond", "process": "chemical etching, by neutral molecules or atoms in a vacuum, with no ions, light or solvent", "equation": "(*O)₂SiF₂ + Cl₂(g) → (*O)SiClF₂ + *OCl", "notation": "A star marks an atom that is bound to the rest of the solid, a dot a dangling bond, and (g) one molecule or atom in the gas.", "surface": "α-quartz SiO₂(0001) with 9.7 F per nm².", "molecules": ["Cl₂, chlorine"], "series": [{"series": "A molecule breaks one of a surface atom's bonds (the proton's relay: none; the surface: α-quartz SiO₂(0001) with 9.7 F per nm²; the site: 1; the bond: to *O (a back bond); the atom's end groups: F₂; the atom's bonds to the solid: 2)", "what_changes": "the etchant", "here": "Cl₂"}, {"series": "A molecule breaks one of a surface atom's bonds (the etchant: Cl₂; the proton's relay: none; the atom's end groups: F₂; the atom's bonds to the solid: 2; the kind of bond: one to the solid)", "what_changes": "the surface and its site", "here": "α-quartz SiO₂(0001) with 9.7 F per nm²; site 1; (*O)₂SiF₂; bond to *O (a back bond)"}, {"series": "A molecule breaks one of a surface atom's bonds (the etchant: Cl₂; the proton's relay: none; the surface: α-quartz SiO₂(0001) with 9.7 F per nm²; the site: 1; the atom's end groups at first: F₂; the kind of bond: one to the solid; the earlier steps' gas: HF)", "what_changes": "the number of earlier steps on that atom", "here": "0, (*O)₂SiF₂, bond to *O (a back bond)"}], "method": {"slab": "The slab was cut from the bulk crystal, with five planes of Si. Its lowest layers are held at the bulk's places, and their cut bonds are capped with OH. Its top was annealed with the learned potential PET-MAD-S 1.6, and r²SCAN+rVV10 then chose among several forms. For this record DFT relaxed all but the 56 held atoms of the slab's 133 (Si₃₅H₁₄O₇₀F₁₄), in a periodic cell of 12.88 by 12.88 Å at 120° (1.44 nm²) that is 25 Å high.", "dft": "Plane-wave PAW DFT, with a cutoff of 570 eV (around which the plane waves fade out), the Γ point alone, Gaussian smearing of 0.01 eV and a dipole correction. Each gas is one molecule in a box, at the same cutoff. Structures were converged on r²SCAN+rVV10's own forces, to 0.03 eV/Å unless a doubt says otherwise, by our optimiser, in which a learned potential only chooses the next point. Each energy is then a single point with a search for lower electronic states, magnetic ones included. The values in HSE06-D3(BJ), rev-vdW-DF2, RPBE and ωB97M-V are such single points on r²SCAN+rVV10's structures, and not those methods' own minima or saddles. RPBE has no dispersion term, so can put a state that dispersion binds, as it does a large adsorbed molecule, far too high.", "search": "Paths were searched with the potential PET-MAD (PET-MAD-S 1.6, learned from r²SCAN without spin), with D3(BJ) added. From 2 choices of reacting atoms it relaxed 112 poses with the bonds half made, tried to climb from 16 of them to saddles, and drove the bonds from 10 other starts, and found 26 paths, repeats included. 4 of the lowest paths were then tried in DFT. The record gives one that runs downhill from the gas if there is one, and otherwise the lowest, preferring those without side reactions. Each saddle has a negative curvature in DFT, and was followed down on both sides. A lower path, or another reaction altogether, may exist. Any barrier between the gas and the path's start wasn't searched for in DFT. Beside those counts, a second search from 39 new starts, with another learned potential, offered DFT two further paths. The path that is given came from it. Paths that begin after some other reaction were refused. The lowest product was also sought by a second search, from new starts.", "clusters": "A value “on a cluster” is the slab's in ωB97M-V, plus the named method's less ωB97M-V's on H4Cl2F2O2Si2, which is cut from each structure around the reacting atoms, with H on its 4 cut bonds. A gas is its own cluster. Those runs are the DFT code's, all-electron and scalar-relativistic, with the functionals in x2c-TZVPPall with added diffuse functions, and with no counterpoise correction. CCSD(T) is on restricted Hartree–Fock orbitals, with a frozen core and frozen natural orbitals, in x2c-TZVPPall, and MP2 adds the step to x2c-QZVPPall with diffuse functions, without extrapolating. Whatever the cluster leaves out, such as most of a molecule's binding by dispersion, stays the hybrid's. As a test of the cut, the change from r²SCAN+rVV10 to ωB97M-V in the barrier differs by 0.05 eV between cluster and slab, or 2% of that value. The lowest product has a cluster of its own, around its reacting atoms and any other changed bonds, which is cut from the surface before the step too. No test of that cut is given.", "zero_point_terms": "They are harmonic, from the vibrations of 8 atoms at and around the reacting bonds, with all the others held.", "warnings": "The optimiser's points go through the program's interface for dynamics, which can warn of a trajectory's energy whenever the search jumps to an unrelated structure. A real change of electronic state at a given structure shows against its single point, and is then listed as a doubt."}, "known_errors": ["Where 17 saddles from the same search were set against experiments, mostly for small molecules on silicon and metals, r²SCAN+rVV10's energy from the gas was off by 0.38 eV on average (70% of their mean size), and too low in 16. Against seven measured activation energies of eliminations from silanes, halodisilanes and germanes in the gas, r²SCAN+rVV10 with zero-point terms was off by 0.18 eV on average (8%), and missed our mark on the changes between like reactions (0.28 eV off, or about 100% of their mean size). On those molecules ωB97M-V (7%) and CCSD(T) (5%) met our marks. The highest step of one atom's removal didn't predict the measured activation energies of eight whole etches of Si and SiO₂, and missed our mark. Three of those, all by halogens or their atoms, had a stage for which no path to a stable product was found, and the other five were off by 0.8 eV on average (about 80%).", "In a random 44 steps with a whole barrier, a harder search from another seed moved that by a mean 0.04 eV (3%), and lowered no highest saddle by over 0.05 eV, but in two it found only a barrier 0.3 or 0.5 eV (5 or 48%) higher. Of eight with a partial or stray path, it lowered one by 1.05 eV (75% of those barriers' mean). Of 11 with no barrier, it gave a saddle in one. ", "Energies are electronic ones, extrapolated to no smearing, with no zero-point, thermal or entropy terms and no spin–orbit coupling. They hold for this slab and coverage, and the slab's size wasn't varied for this case."], "doubts": ["In this step both of the molecule's halves form new bonds. A step in which one atom is taken and the rest escapes as a radical wasn't searched, and may be easier."], "reacting_bonds": {"mechanism_searched": "The reacting Si atom gains Cl, and the O atom from which it parts gains Cl.", "site_and_mechanism": "directly", "bonds_to_form": ["Si85–Cl134", "O77–Cl135"], "bonds_to_break": ["Cl134–Cl135", "Si85–O77"]}, "outcome": "One saddle was found on the path.", "values": [{"quantity": "barrier", "definition": "The energy of the saddle less that of the path's start.", "eV": {"r²SCAN+rVV10": 2.69, "CCSD(T) on a cluster": 3.28, "HSE06-D3(BJ)": 2.97, "rev-vdW-DF2": 2.5, "RPBE": 2.75, "ωB97M-V": 3.28}, "agreement": "The slab's 4 methods with dispersion span 0.78 eV, or 29% of r²SCAN+rVV10's value.", "zero_point_term_to_add_eV": {"r²SCAN+rVV10": -0.01}}, {"quantity": "saddle's energy from the gas", "definition": "The energy of the saddle less that of the reactants apart. It's negative where the saddle lies below the gas's level.", "eV": {"r²SCAN+rVV10": 2.47, "CCSD(T) on a cluster": 3.09, "HSE06-D3(BJ)": 2.77, "rev-vdW-DF2": 2.34, "RPBE": 2.89, "ωB97M-V": 3.08}, "agreement": "The slab's 4 methods with dispersion agree on the sign, and span 0.74 eV, or 30% of r²SCAN+rVV10's value. RPBE, without dispersion, has the same sign as r²SCAN+rVV10.", "zero_point_term_to_add_eV": {"r²SCAN+rVV10": 0.0}}, {"quantity": "reverse barrier", "definition": "The energy of the saddle less that of the path's end.", "eV": {"r²SCAN+rVV10": 0.67, "CCSD(T) on a cluster": 1.13, "HSE06-D3(BJ)": 0.81, "rev-vdW-DF2": 0.46, "RPBE": 0.29, "ωB97M-V": 1.22}, "agreement": "The slab's 4 methods with dispersion span 0.76 eV, or 113% of r²SCAN+rVV10's value.", "zero_point_term_to_add_eV": {"r²SCAN+rVV10": -0.01}}, {"quantity": "largest rise", "definition": "Each method's own largest rise from one state to a later one, between the reactants and the products, among the states that it calculated. In r²SCAN+rVV10 it's from the path's start to the saddle.", "eV": {"r²SCAN+rVV10": 2.69, "CCSD(T) on a cluster": 3.28, "HSE06-D3(BJ)": 2.97, "rev-vdW-DF2": 2.5, "RPBE": 2.89, "ωB97M-V": 3.28}, "agreement": "The slab's 4 methods with dispersion span 0.78 eV, or 29% of r²SCAN+rVV10's value.", "zero_point_term_to_add_eV": {"r²SCAN+rVV10": -0.01}}, {"quantity": "adsorption energy", "definition": "The energy of the path's start less that of the reactants apart. It's negative where the gas binds, before it reacts. Only places near the reacting sites were searched.", "eV": {"r²SCAN+rVV10": -0.22, "CCSD(T) on a cluster": -0.19, "HSE06-D3(BJ)": -0.19, "rev-vdW-DF2": -0.16, "RPBE": 0.14, "ωB97M-V": -0.2}, "agreement": "The slab's 4 methods with dispersion agree on the sign, and span 0.06 eV, or 27% of r²SCAN+rVV10's value. RPBE, without dispersion, has the opposite sign to r²SCAN+rVV10.", "zero_point_term_to_add_eV": {"r²SCAN+rVV10": 0.02}}, {"quantity": "reaction energy", "definition": "The energy of the path's end less that of the reactants apart. It's negative where the step releases energy. The product is the minimum in which this path ends, and may not be the lowest.", "eV": {"r²SCAN+rVV10": 1.8, "CCSD(T) on a cluster": 1.97, "HSE06-D3(BJ)": 1.96, "rev-vdW-DF2": 1.88, "RPBE": 2.6, "ωB97M-V": 1.86}, "agreement": "The slab's 4 methods with dispersion agree on the sign, and span 0.16 eV, or 9% of r²SCAN+rVV10's value. RPBE, without dispersion, has the same sign as r²SCAN+rVV10.", "zero_point_term_to_add_eV": {"r²SCAN+rVV10": 0.01}}, {"quantity": "reaction energy to the lowest product found", "definition": "The same equation's energy, to the lowest product of a separate search over sites and conformers, which a learned potential proposed and DFT relaxed. No path to that product was calculated. This case's series take this value. Its route or site: directly. In it O77 is bonded to Si70 and Cl135; Si85 is bonded to F133, F120, O78 and Cl134; Cl134 is bonded to Si85; Cl135 is bonded to O77 and Si70. r²SCAN+rVV10 chose that product, and in RPBE the record's other one is lower.", "eV": {"r²SCAN+rVV10": 1.72, "CCSD(T) on a cluster": 1.85, "HSE06-D3(BJ)": 1.89, "rev-vdW-DF2": 1.85, "RPBE": 2.71, "ωB97M-V": 1.75}, "agreement": "The slab's 4 methods with dispersion agree on the sign, and span 0.17 eV, or 10% of r²SCAN+rVV10's value. RPBE, without dispersion, has the same sign as r²SCAN+rVV10."}], "rate_constants": {"about": "log₁₀ of rates in s⁻¹ over one saddle at one site, by harmonic transition-state theory. Each takes its method's energies, and r²SCAN+rVV10's quantum vibrations of the atoms that the zero-point terms cover, with those under 50 cm⁻¹ raised to that. The spread is that of the methods with dispersion. It isn't the whole error, since tunnelling, other paths, anharmonic motion and the other atoms' entropy are left out. None is given where a barrier is too low for the theory, or from a molecule that the method binds by under 3kT. They haven't been checked against measurements, and aren't rates of growth or etching.", "tables": [{"of": "From the gas over the saddle. It's for a free site and an ideal gas at 1 Torr, and holds while adsorbed molecules mostly desorb again. None is given where they would mostly fill the site.", "rates": [{"celsius": 25, "log10_per_second": {"r²SCAN+rVV10": -40.4, "CCSD(T) on a cluster": -50.9, "HSE06-D3(BJ)": -45.5, "rev-vdW-DF2": -38.3, "RPBE": -47.4, "ωB97M-V": -50.7}, "spread_in_decades": 12.6}, {"celsius": 250, "log10_per_second": {"r²SCAN+rVV10": -22.2, "CCSD(T) on a cluster": -28.2, "HSE06-D3(BJ)": -25.1, "rev-vdW-DF2": -21.0, "RPBE": -26.2, "ωB97M-V": -28.1}, "spread_in_decades": 7.2}, {"celsius": 600, "log10_per_second": {"r²SCAN+rVV10": -12.4, "CCSD(T) on a cluster": -16.0, "HSE06-D3(BJ)": -14.1, "rev-vdW-DF2": -11.7, "RPBE": -14.8, "ωB97M-V": -15.9}, "spread_in_decades": 4.3}]}, {"of": "From the path's start over the saddle. The molecule can desorb instead, so this doesn't rank gases by how readily they react.", "rates": [{"celsius": 25, "log10_per_second": {"r²SCAN+rVV10": -34.0, "CCSD(T) on a cluster": -43.9, "HSE06-D3(BJ)": -38.6, "rev-vdW-DF2": -30.8, "RPBE": null, "ωB97M-V": -43.9}, "spread_in_decades": 13.1}, {"celsius": 250, "log10_per_second": {"r²SCAN+rVV10": -14.6, "CCSD(T) on a cluster": -20.2, "HSE06-D3(BJ)": -17.2, "rev-vdW-DF2": -12.8, "RPBE": null, "ωB97M-V": -20.2}, "spread_in_decades": 7.4}]}, {"of": "Backwards from the path's end over the saddle.", "rates": [{"celsius": 25, "log10_per_second": {"r²SCAN+rVV10": 1.3, "CCSD(T) on a cluster": -6.5, "HSE06-D3(BJ)": -1.2, "rev-vdW-DF2": 4.8, "RPBE": 7.7, "ωB97M-V": -8.1}, "spread_in_decades": 12.9}, {"celsius": 250, "log10_per_second": {"r²SCAN+rVV10": 6.1, "CCSD(T) on a cluster": 1.6, "HSE06-D3(BJ)": 4.7, "rev-vdW-DF2": 8.1, "RPBE": 9.8, "ωB97M-V": 0.8}, "spread_in_decades": 7.3}, {"celsius": 600, "log10_per_second": {"r²SCAN+rVV10": 8.7, "CCSD(T) on a cluster": 6.0, "HSE06-D3(BJ)": 7.8, "rev-vdW-DF2": 9.9, "RPBE": 10.8, "ωB97M-V": 5.5}, "spread_in_decades": 4.4}]}]}, "states": {"about": "All of these are r²SCAN+rVV10's, unless a key names another method. An atom's number is its place in the cell, and a bonded neighbour is any atom within about 1.3 times the sum of the covalent radii, which at a saddle can be a mere contact. Energies count from the surface before the step, with any arriving gas far away. An imaginary wavenumber is from DFT's curvature along a direction that the optimiser's model gave, so its size is a lower limit. A slab's gap and edges are those of the whole thin slab at its k-points, surface states and underside included, so they aren't the material's own. Where a molecule has no bound empty level, its LUMO is a state of its box. The dipole is the whole cell's, and is positive where its positive end is on top.", "in_order": [{"state": "the surface before the step", "is": "a minimum", "lengths_Å": {"Si85–O77": 1.61}, "bonded_neighbours_Å": {"O77": "Si85 1.61, Si70 1.61", "Si85": "F120 1.56, F133 1.57, O78 1.60, O77 1.61"}, "bader_charges_e": {"O77": -1.68, "Si85": 3.38}, "gap_eV": {"r²SCAN+rVV10": 6.58, "HSE06-D3(BJ)": 7.76}, "band_edges_from_the_vacuum_eV": {"r²SCAN+rVV10": {"highest_filled": -9.36, "lowest_empty": -2.78}, "HSE06-D3(BJ)": {"highest_filled": -10.32, "lowest_empty": -2.56}}, "dipole_e_Å": -0.82, "angles_deg": {"Si85–O77–Si70": 139}}, {"state": "the arriving gas", "is": "a molecule of Cl₂", "lengths_Å": {"Cl134–Cl135": 1.99}, "bonded_neighbours_Å": {"Cl134": "Cl135 1.99", "Cl135": "Cl134 1.99"}, "bader_charges_e": {"Cl134": 0.0, "Cl135": 0.0}, "homo_lumo_gap_eV": {"r²SCAN+rVV10": 3.47, "HSE06-D3(BJ)": 4.75}}, {"state": "the path's start", "is": "a minimum", "energy_eV": -0.22, "lengths_Å": {"Si85–Cl134": 4.08, "O77–Cl135": 4.48, "Cl134–Cl135": 1.99, "Si85–O77": 1.61}, "bonded_neighbours_Å": {"O77": "Si85 1.61, Si70 1.61", "Si85": "F120 1.56, F133 1.57, O78 1.60, O77 1.61", "Cl134": "Cl135 1.99", "Cl135": "Cl134 1.99"}, "bader_charges_e": {"O77": -1.68, "Si85": 3.38, "Cl134": 0.01, "Cl135": 0.01, "sum over the atoms from the gas": 0.01}, "gap_eV": {"r²SCAN+rVV10": 3.5, "HSE06-D3(BJ)": 4.8}, "dipole_e_Å": -0.81}, {"state": "the saddle", "is": "a saddle", "energy_eV": 2.47, "lengths_Å": {"Si85–Cl134": 2.69, "O77–Cl135": 1.89, "Cl134–Cl135": 2.28, "Si85–O77": 3.01}, "angles_deg": {"Cl135–Cl134–Si85": 50, "O77–Si85–Cl134": 93, "Cl134–Cl135–O77": 172, "Si85–O77–Cl135": 44}, "imaginary_wavenumber_per_cm": 101, "bonded_neighbours_Å": {"O77": "Si70 1.62, Cl135 1.89", "Si85": "F133 1.56, F120 1.56, O78 1.59, Cl135 2.13, Cl134 2.69", "Cl134": "Cl135 2.28, Si85 2.69", "Cl135": "O77 1.89, Si85 2.13, Cl134 2.28"}, "bader_charges_e": {"O77": -1.22, "Si85": 3.31, "Cl134": -0.32, "Cl135": -0.06, "sum over the atoms from the gas": -0.38}, "gap_eV": {"r²SCAN+rVV10": 3.62, "HSE06-D3(BJ)": 4.74}, "dipole_e_Å": -0.78}, {"state": "the path's end", "is": "a minimum", "energy_eV": 1.8, "lengths_Å": {"Si85–Cl134": 2.02, "O77–Cl135": 1.69, "Cl134–Cl135": 3.01, "Si85–O77": 3.64}, "bonded_neighbours_Å": {"O77": "Si70 1.64, Cl135 1.69", "Si85": "F120 1.57, F133 1.57, O78 1.61, Cl134 2.02", "Cl134": "Si85 2.02", "Cl135": "O77 1.69"}, "bader_charges_e": {"O77": -1.09, "Si85": 3.31, "Cl134": -0.74, "Cl135": 0.24, "sum over the atoms from the gas": -0.5}, "gap_eV": {"r²SCAN+rVV10": 4.05, "HSE06-D3(BJ)": 5.51}, "dipole_e_Å": -0.74}]}, "structures": {"about": "Positions in Å of the reacting groups and the atoms that hold them, with the vacuum along +z. The minima and saddles are r²SCAN+rVV10's. The slab is periodic in its plane, so two bonded atoms may be printed a cell apart.", "the path's start": "Si70 -6.01 8.93 12.48; O77 -5.04 10.07 13.10; O78 -2.71 11.10 13.68; Si85 -3.91 10.21 14.25; F120 -4.52 10.86 15.53; F133 -3.35 8.80 14.64; Cl134 -4.02 8.43 17.92; Cl135 -5.83 8.24 17.12", "the saddle": "Si70 -6.03 9.01 12.48; O77 -5.15 10.24 13.05; O78 -2.59 10.97 13.63; Si85 -3.00 10.58 15.12; F120 -2.37 11.67 16.05; F133 -2.52 9.13 15.43; Cl134 -4.73 10.48 17.18; Cl135 -5.10 10.38 14.93", "the path's end": "Si70 -6.01 8.88 12.42; O77 -4.93 10.03 12.89; O78 -2.50 11.34 13.96; Si85 -2.50 10.81 15.48; F120 -1.11 11.14 16.12; F133 -2.67 9.25 15.43; Cl134 -3.78 11.61 16.83; Cl135 -5.29 10.63 14.43"}, "notes_on_the_results": {"doubts": ["Its highest filled level lies at its back."]}, "run_times": ["search for the lowest product with the learned potential PET-MAD and D3(BJ), 2 runs (135 atoms): 363 to 461 s each on 16 vCPUs (AMD EPYC, Intel Xeon).", "search for the step's paths with the learned potential PET-MAD and D3(BJ) (135 atoms): 2,496 s on 16 vCPUs (AMD EPYC).", "starts for a second search with the learned potential PET-MAD and D3(BJ) (135 atoms): 360 s on 8 vCPUs (Intel Xeon).", "searches for saddles and their ends with a learned potential, and not DFT (135 atoms): 142 s on one shared H100.", "single points on a second search's paths with the learned potential PET-MAD and D3(BJ) (135 atoms): 81 s on 4 vCPUs (AMD EPYC).", "r²SCAN+rVV10 relaxation, with the learned potential PET-MAD choosing the steps, 8 runs (133 to 135 atoms): 30 to 200 s each on 16 vCPUs (AMD EPYC, Intel Xeon).", "r²SCAN+rVV10 single point, with a search for lower electronic states, 11 runs (133 to 135 atoms): 66 to 153 s each on 16 vCPUs (AMD EPYC, AMD EPYC 9755, Intel Xeon, Intel Xeon 6975P-C).", "r²SCAN+rVV10 relaxation of a molecule in the DFT code, with the learned potential PET-MAD choosing the steps (2 atoms): 18 s on 8 vCPUs (AMD EPYC).", "r²SCAN+rVV10 single point of a molecule in the DFT code, with a search for lower electronic states (2 atoms): 18 s on 8 vCPUs (AMD EPYC).", "r²SCAN+rVV10 search for saddles and their ends in the DFT code, with the learned potential PET-MAD choosing the steps (135 atoms): 3,682 s on 16 vCPUs (Intel Xeon).", "first guesses at the step's saddles with the learned potential PET-MAD and D3(BJ) (135 atoms): 523 s on 16 vCPUs (AMD EPYC).", "relaxations with a learned potential, and not DFT (135 atoms): 87 s on one shared H100.", "checks of the proposed structures with the learned potential PET-MAD and D3(BJ) (135 atoms): 23 s on 8 vCPUs (AMD EPYC).", "rev-vdW-DF2 single point, with a search for lower electronic states, 2 runs (133 to 135 atoms): 67 to 81 s each on 16 vCPUs (Intel Xeon).", "RPBE single point, with a search for lower electronic states, 2 runs (133 to 135 atoms): 28 to 34 s each on 16 vCPUs (AMD EPYC).", "HSE06-D3(BJ) single point, with a search for lower electronic states (135 atoms): 16 s on one H100.", "ωB97M-V single point, with a search for lower electronic states (135 atoms): 36 s on one H100.", "rev-vdW-DF2 single point of a molecule in the DFT code, with a search for lower electronic states (2 atoms): 14 s on 8 vCPUs (AMD EPYC).", "RPBE single point of a molecule in the DFT code, with a search for lower electronic states (2 atoms): 6 s on 8 vCPUs (AMD EPYC).", "HSE06-D3(BJ) single point of a molecule in the DFT code, with a search for lower electronic states (2 atoms): 15 s on 8 vCPUs (AMD EPYC).", "ωB97M-V single point of a molecule in the DFT code, with a search for lower electronic states (2 atoms): 20 s on 8 vCPUs (AMD EPYC).", "HSE06-D3(BJ) single point, with a search for lower electronic states (133 atoms): 241 s on 16 vCPUs (AMD EPYC).", "ωB97M-V single point, with a search for lower electronic states (133 atoms): 1,545 s on 16 vCPUs (Intel Xeon).", "rev-vdW-DF2 single points on 3 structures in the DFT code, with a search for lower electronic states (135 atoms): 328 s on 16 vCPUs (AMD EPYC).", "RPBE single points on 3 structures in the DFT code, with a search for lower electronic states (135 atoms): 121 s on 16 vCPUs (AMD EPYC 9755).", "HSE06-D3(BJ) single points on 3 structures in the DFT code, with a search for lower electronic states (135 atoms): 53 s on one H100.", "ωB97M-V single points on 3 structures in the DFT code, with a search for lower electronic states (135 atoms): 106 s on one H100.", "r²SCAN+rVV10 force constants by finite differences in the DFT code, 4 runs (133 to 135 atoms): 347 to 964 s each on 16 vCPUs (AMD EPYC, Intel Xeon).", "r²SCAN+rVV10 force constants by finite differences in the DFT code (2 atoms): 26 s on 8 vCPUs (AMD EPYC).", "single points of a molecule or a capped cluster in HSE06-D3(BJ), ωB97M-V, r²SCAN+rVV10, in a triple-zeta basis, in the DFT code, 6 runs (2 to 12 atoms): 4 to 16 s each on 8 vCPUs (AMD EPYC, AMD EPYC 9755).", "CCSD(T) of a molecule or a capped cluster in a triple-zeta basis, with MP2 in a quadruple-zeta one, in the DFT code, 5 runs (10 to 12 atoms): 40 to 95 s each on 16 vCPUs (AMD EPYC, AMD EPYC 9755, Intel Xeon).", "CCSD(T) of a molecule or a capped cluster in a triple-zeta basis, with MP2 in a quadruple-zeta one, in the DFT code (2 atoms): 7 s on 8 vCPUs (AMD EPYC)."]}